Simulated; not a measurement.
{"formula": "KGdSe4", "space_group": "P4/nbm", "property": "effective masses", "method": {"name": "r²SCAN+rVV10 without spin–orbit coupling or phonons, as the bare bands' conductivity masses, averaged over each edge's carriers at 300 K", "program": "The DFT code and BoltzTraP2 26.3.1", "known_error": "We have no test on magnets, whose masses depend strongly on the functional."}, "notes": ["A carrier's mass is the harmonic mean over directions.", "The distance to the next band is the least at one k-point, among the states within 0.1 eV of the edge.", "Spin–orbit coupling on its heavy atoms can change the masses markedly.", "The moments are held in their order, which a real crystal may have lost at 300 K. Another order, even of nearly the same energy, can halve or double a heavy mass.", "Coordinates of k are in the reciprocal axes of the conventional cell.", "The remaining notes are on the crystal's structure and ground state.", "r²SCAN+rVV10 can choose the wrong magnetic order, or give one to a crystal that really has none."], "caution": "The crystal's structure or ground state is in some doubt; see the notes after the results.", "structure": {"origin_choice": 2, "cell": {"a": 6.265, "c": 8.181}, "sites": [["K", "2a", 0.25, 0.25, 0], ["Gd", "2b", 0.25, 0.25, 0.5], ["Se", "8m", 0.1147, 0.8853, 0.2876]], "relaxed_in": "r²SCAN+rVV10", "starting_structure": "a calculated one, made by putting other elements into a structure from the Materials Project or the Crystallography Open Database and relaxing it with the learned potential PET-OMat"}, "values": {"electron_mass_mₑ": 0.55, "electron_masses_by_direction_mₑ": {"in the ab plane": 0.38, "along c": 4.8}, "electron_density_of_states_mass_mₑ": 2.5, "effective_density_of_conduction_states_at_300_K_per_cm3": 9.9e+19, "conduction_bottom_at": "near k = (0.28, 0.28, 0.01)", "distance_to_the_next_conduction_band_of_its_spin_eV": 0.21, "hole_mass_mₑ": 0.51, "hole_masses_by_direction_mₑ": {"in the ab plane": 0.34, "along c": 36}, "hole_density_of_states_mass_mₑ": 1.1, "effective_density_of_valence_states_at_300_K_per_cm3": 2.9e+19, "valence_top_at": "Γ", "distance_to_the_next_valence_band_of_its_spin_eV": 0.61}, "ground_state": {"method": "r²SCAN+rVV10", "program": "dft", "energy_above_hull_meV_per_atom": 0, "magnetic_order": "antiferromagnetic"}, "notes_on_the_results": {"notes": ["The remaining notes are on the crystal's structure and ground state.", "At its size, the gap in r²SCAN+rVV10 is typically 20 to 40% too narrow, by our tests, and can be under half the real one."]}, "run_times": {"this_property": ["r²SCAN+rVV10 single point with band energies, 6 runs (12 atoms, 108 k-points, spin-polarised): from 39 s (bands at 30 k-points) to 2.7 min (bands at 320 k-points) on 16 vCPUs (Intel Xeon), summing to 7.9 min.", "r²SCAN+rVV10 single point with band energies (12 atoms, 108 k-points, bands at 1 k-point, spin-polarised): 86 s on 4 vCPUs (Intel Xeon).", "BoltzTraP2, band interpolation and Boltzmann transport (12 atoms, 10 bands, 712 irreducible k-points): 23 s on 4 vCPUs (Intel Xeon).", "Together these used 2.2 vCPU-hours."]}}